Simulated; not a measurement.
{"property": "adsorption energy", "adsorbate": "Si(OEt)4", "adsorbate_name": "tetraethoxysilane", "adsorbate_formula": "C8H20O4Si", "surface": "dried amorphous SiO₂, with strained, exposed Si and 1.4 free OH per nm²", "series": ["Adsorption of the compounds SiX4 on dried amorphous SiO₂, with strained, exposed Si and 1.4 free OH per nm², changing the ligands", "Adsorption of Si(OEt)4 on amorphous SiO₂, changing how the surface is ended"], "definition": "The energy of the slab with one adsorbate, less those of the relaxed clean slab and the free adsorbate, so that a negative one means binding. It has no zero-point, thermal or spin–orbit term.", "method": "Plane-wave PAW DFT, with a dipole correction and Gaussian smearing of 0.01 eV, extrapolated to none. r²SCAN+rVV10 relaxed the slabs at a cutoff of 570 eV with the Γ point. rev-vdW-DF2, RPBE-D3, HSE06-D3 and ωB97M-V are self-consistent single points on those structures, at 510 eV (570 for ωB97M-V). D3 is the dftd3 library's, with zero damping for RPBE and Becke–Johnson damping for HSE06. The free adsorbate is in a box, at Γ, relaxed from a conformer that the learned potential OrbMol chose. The DFT code's cutoffs are the middle of a smooth edge, and its single points have its search for lower electronic states. The slab's runs have no spin, and that with the adsorbate was tested for a magnetic state.", "slab": "The slab was cut from a glass that the learned potential PET-MAD-S 1.6 quenched from the melt, and that r²SCAN+rVV10 relaxed to zero stress. Its lower part is held, and the cut bonds there are capped with H or OH. That potential chose which silanols to condense, and annealed the top, and r²SCAN+rVV10 then chose among several forms. Its cell has 58 O, 29 Si and 8 H, and one adsorbate on one side, which is 0.69 per nm².", "search": "The learned potential PET-MAD with D3 and another learned potential proposed poses from 240 starts and 48 further moves. DFT took a few steps in 13 trials, and went on to relax 6. The search was for the whole molecule, and didn't look for its reactions, whose products may lie much lower. Starts were put in contact, so a barrier may lie between the gas and a structure here.", "known_errors": "Against 14 measured energies of small molecules on hydroxylated silica, r²SCAN+rVV10 failed our check. It missed them by 0.51 eV on average (95% of their mean), mostly binding too strongly, and changes between like cases by 0.30 eV (326%). The other methods' errors in the energies were 83% in rev-vdW-DF2, 78% in RPBE-D3, 101% in HSE06-D3 and 93% in ωB97M-V. All but one of those cases set a powder against the best site of a small patch of glass, which has deep hollows and strained Si. They leave out additions across a Si–O bond, by a rule made after the first results. On quartz, the one crystal, r²SCAN+rVV10's error was 5%. None of those adsorbates had Si. In 76 adsorptions of molecules on silicon and, less often, its oxide and nitride, mostly weak ones, the mean differences from our values corrected to CCSD(T) were 8% (0.05 eV) for r²SCAN+rVV10, 10% for rev-vdW-DF2, 12% for ωB97M-V, 15% for RPBE-D3 and 17% for HSE06-D3. In 70 random cases, two searches that were at least as thorough as this one differed by over 0.05 eV in five (by up to 1.2 eV, or about 50%), and in a sixth only one of them found a minimum with the molecule whole. So a lower structure is missed in a few per cent or more. In 25 cases, 1.3 to 2 times the area moved the energy by 0.02 eV on average (1%), and 0.19 at most. In 27 cases on nine crystalline faces, a slab half as thick again moved it by 0.01 eV on average (1%) and 0.08 at most, but on rutile TiO₂(110) the thickness moved it by up to 0.3 eV (12%). ", "notes": ["This is one patch of 1.5 nm² of one glass, whose sites differ from each other and from other patches'. It has strained small rings, and hollows about 5 Å deep. Its two silanols are a vicinal pair, with no hydrogen bond. One top Si is strongly flattened, and may be unusually reactive.", "The energies here count from a higher, metastable form."], "lower_product_from_another_start": {"about": "So in r²SCAN+rVV10 the whole adsorbate is at best metastable. The barrier to this wasn't calculated and may be high, and other products may lie lower.", "binding": "It is split into C6H15O3Si (bonded to the surface's O) and C2H5O (bonded to the surface's Si). Within the adsorbate 1 Si–O bond opened. Within the slab 1 Si–O bond opened."}, "in_r²SCAN+rVV10": {"geometry": {"about": "A bond here is a distance within 0.4 Å of the sum of two covalent radii, or 0.3 Å with H.", "binding": "1 of its O is bonded to 1 Si of the surface. It accepts 1 hydrogen bond.", "bonds_to_the_surface": {"adsorbate O (which had bonds to 1 C and 1 Si) to surface Si (which had bonds to 4 O)": {"ang": [1.83], "bond_index_ICOBI": [0.46]}}, "hydrogen_bonds_ang": [{"surface O–H···O": 1.92}], "height_of_its_lowest_C_over_the_outermost_O_ang": -0.52, "its_most_changed_bonds_free_and_adsorbed_ang": {"Si–O": [[1.625, 1.707], [1.625, 1.599], [1.625, 1.614], [1.625, 1.614]], "C–O": [[1.427, 1.509], [1.427, 1.455], [1.427, 1.44], [1.427, 1.436]], "C–C": [[1.514, 1.502], [1.514, 1.507], [1.514, 1.508], [1.514, 1.509]]}, "angles_free_and_adsorbed_deg": {"at its bonded O": [[125.2], [118.0]]}, "largest_move_in_the_slab_but_for_H_ang": {"O": 0.34}, "shortest_distance_to_its_periodic_images_ang": 5.13}, "parts_of_the_energy_eV": {"straining_the_slab": 1.04, "straining_the_adsorbate": 0.34, "between_its_periodic_images_without_the_slab": -0.01, "joining_the_two_in_those_shapes": -3.3}, "rVV10's_term_within_the_whole_eV": -0.64, "bader_charges_e": {"net_on_the_adsorbate's_atoms": 0.05, "at_its_closest_bonds_before_and_after": {"adsorbate O (which had bonds to 1 C and 1 Si)": [-1.42, -1.46], "surface Si (which had bonds to 4 O)": [3.31, 3.34]}}, "dipole_of_the_free_adsorbate_debye": 0.01, "shift_of_the_vacuum_level_on_adsorption_eV": -1.12, "other_relaxed_structures": [{"binding": "1 of its O is bonded to 1 Si of the surface. It accepts 1 hydrogen bond.", "closest_bonds": ["adsorbate O (which had bonds to 1 C and 1 Si) to surface Si (which had bonds to 4 O), 1.83 Å"], "energy_from_the_same_zero_eV": -1.9}, {"binding": "Its Si is bonded to 1 O of the surface; 2 of its O are each bonded to 1 Si of the surface. It accepts 1 hydrogen bond.", "closest_bonds": ["adsorbate Si (which had bonds to 4 O) to surface O (which had bonds to 2 Si), 1.76 Å", "adsorbate O (which had bonds to 1 C and 1 Si) to surface Si (which had bonds to 4 O), 1.77 Å"], "energy_from_the_same_zero_eV": -1.86}], "structure": {"about": "In Å, from the slab's nearest atom, with z along the outward normal.", "cell_ang": [[12.048, 0.0, 0.0], [-0.184, 12.041, 0.0], [0.0, 0.0, 34.0]], "adsorbate": ["Si 1.51 0.87 2.65", "C 4.44 -0.69 4.74", "C 3.31 0.30 4.56", "O 2.52 -0.11 3.44", "H 5.07 -0.72 3.85", "H 4.04 -1.69 4.91", "H 5.05 -0.41 5.59", "H 3.71 1.31 4.39", "H 2.67 0.34 5.44", "C -1.66 2.56 3.82", "C -0.21 2.82 3.53", "O 0.55 1.61 3.70", "H -2.24 3.47 3.70", "H -2.06 1.80 3.13", "H -1.79 2.19 4.84", "H -0.07 3.20 2.51", "H 0.21 3.55 4.23", "C 4.68 1.90 1.45", "C 3.34 1.63 0.81", "O 2.25 1.96 1.71", "H 4.74 2.94 1.78", "H 4.86 1.24 2.29", "H 5.47 1.73 0.71", "H 3.18 2.26 -0.06", "H 3.24 0.59 0.49", "C -0.50 -1.58 3.37", "C 0.47 -1.65 2.23", "O 0.70 -0.26 1.67", "H -1.45 -1.15 3.05", "H -0.69 -2.60 3.71", "H -0.11 -1.01 4.22", "H 1.45 -2.01 2.52", "H 0.09 -2.22 1.40"], "nearest_atoms_of_the_slab": ["Si 0.00 0.00 0.00", "H 2.36 3.87 1.62", "O 0.94 -1.36 -0.52", "O -0.71 1.46 0.59", "O -1.52 -0.83 0.10", "O -1.80 3.78 0.80", "O 2.41 2.59 -2.53", "O 0.97 1.00 -0.96", "O 2.72 4.77 1.52", "O 3.15 -0.66 -1.95", "O 4.75 1.42 -2.16", "Si 4.01 2.79 -2.65", "O 4.41 4.10 -1.72", "Si -2.05 2.25 0.20", "O -3.25 1.10 0.48", "O 0.36 5.58 0.71", "Si 4.67 -0.22 -2.24", "Si 1.06 1.71 -2.39", "Si -1.19 5.25 0.32", "O 5.65 -0.90 -1.13", "Si 2.12 -1.85 -1.52", "O 2.87 -4.75 0.94", "O 2.33 5.58 -1.04", "Si -3.12 -0.45 -0.10", "Si 3.84 5.64 -1.63", "O 7.67 -1.39 0.49", "Si 1.97 5.83 0.55", "O 3.08 -3.03 -0.93"]}}, "orbital_levels_from_the_vacuum_eV": {"about": "A thin slab's edges differ from a thick crystal's, and may be those of either face. An empty level within 1.2 eV of the vacuum is left out.", "r²SCAN+rVV10": {"clean_slab_over_the_whole_zone": {"highest_filled": -8.0, "lowest_empty": -2.19}, "free_adsorbate": {"highest_filled": -6.66}, "with_the_adsorbate_on_the_mesh": {"highest_filled": -6.49, "shares_of_those_on_the_adsorbate": [0.01]}}, "HSE06": {"clean_slab_over_the_whole_zone": {"highest_filled": -8.93, "lowest_empty": -2.01}, "free_adsorbate": {"highest_filled": -7.52}, "with_the_adsorbate_on_the_mesh": {"highest_filled": -7.39, "shares_of_those_on_the_adsorbate": [0.02]}}}, "runs_below": "They are those on the slab with its adsorbate, and any that ran out of memory. The references' had like inputs, and are left out with their warnings. The first steps were stopped after six on purpose, which the DFT code can call a failure.", "run_times": ["run in the DFT code that needed more memory, 3 runs: 47 to 373 s each on 8 vCPUs (AMD EPYC).", "relaxations with a learned potential, and not DFT (128 atoms): 66 s on one shared H100.", "search for poses with the learned potential PET-MAD-S 1.6.0 and D3 (128 atoms): 2,062 s on 16 vCPUs (AMD EPYC).", "r²SCAN+rVV10 first steps from several poses in the DFT code, 4 runs (128 atoms): 152 to 589 s each on 8 vCPUs (AMD EPYC, Intel Xeon).", "r²SCAN+rVV10 relaxation, 6 runs (128 atoms): 109 to 594 s each on 8 vCPUs (AMD EPYC, Intel Xeon).", "r²SCAN+rVV10 single point, 4 runs (128 atoms): 90 to 163 s each on 8 vCPUs (AMD EPYC).", "rev-vdW-DF2 and RPBE single points, 2 runs (128 atoms): 40 to 87 s each on 8 vCPUs (AMD EPYC, Intel Xeon).", "HSE06 single point, 2 runs (128 atoms): 247 to 881 s each on 8 vCPUs (AMD EPYC, Intel Xeon).", "ωB97M-V single point, 2 runs (128 atoms): 345 to 863 s each on 16 vCPUs (AMD EPYC, Intel Xeon)."]}